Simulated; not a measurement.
{"material": "amorphous Zr₀.₈La₀.₂O₁.₉ on 4H-SiC", "family": "amorphous insulators on GaN and silicon carbide", "design": {"channel": "4H-SiC", "host": "Zr", "guest": "La", "share": 0.2, "nitrogen": 0}, "what": "one periodic stack of amorphous Zr₀.₈La₀.₂O₁.₉ and 4H-SiC(0001), with two interfaces", "formula": "La6Zr24C120H24O69Si120", "method": "Quenched from the melt with the learned potential PET-MAD, and partly relaxed in r²SCAN with the channel's inner planes held. The barriers use this stack's line-up, HSE06 edges for the channel, and dielectric-dependent PBE0 edges for the vibrating glass. The channel is two mirrored halves, whose backs are capped with hydrogen and face each other across a gap.", "check_against_measurements": {"summary": "Barriers for holes were compared with 18 photoemission values from three groups, mostly of simple oxides on GaN. A change of insulator within one group's values was 0.63 eV off, against 1.03 eV for predicting no change, but among the metal oxides alone it was hardly better than predicting no change. Barriers for electrons failed the same check (1.6 eV off, no better than no change), and oxynitrides, the interface's own dipole and the other properties are unchecked.", "properties": {"barrier for holes": {"bar": "missed, with an error in a change of 0.63 eV, where 0.5 was allowed and predicting no change gives 1.03", "least_change_taken_as_resolved": "0.65 eV"}}, "failed": {"barrier for electrons": "an error in a change of 1.63 eV, against a bar of 0.50 and 1.60 for predicting no change"}}, "known_limit": "Against 12 measured cases on GaN and SiC, ten of this method's conduction edges were within about 0.8 eV, as often high as low. MgO's was about 3 eV too low, and that of an oxide of Al and Ti 1.5 eV too high. So a change in the barrier for electrons between insulators was no better than predicting none.", "caveats": ["By our own rule, a cell is partly crystallised if its cations' strongest Bragg peak is over half a perfect crystal's. Glassy ones have 0.15 to 0.4 of it, and some lie between.", "The hybrid's gaps of these glasses can miss those of real films by about 2 eV either way. Silica's is 9.9 eV against a measured 8.9 (Afanas'ev and Stesmans, 2000), and MgO's barriers on GaN are 2.3 eV for holes and 0.1 for electrons, against a measured 1.2 and 2.8 (Supardan and colleagues, 2019)."], "quench_ps": 13.8, "partly_crystallised": false, "strongest_bragg_peak_of_the_cations": 0.402, "barriers_ev": {"electrons": 0.306, "holes": 2.264}, "r2scan_gap_at_one_k_point_ev": 2.701, "largest_force_left_ev_angstrom": 0.065, "structure_from_learned_potential": {"lattice_angstrom": [[9.228, 5.328, 0.0], [-9.228, 5.328, 0.0], [0.0, 0.0, 43.207]], "sites_fractional": [["Si", 0.9934, 0.4973, 0.633], ["Si", 0.1681, 0.8332, 0.6342], ["Si", 0.0014, 0.0037, 0.6339], ["Si", 0.1694, 0.3396, 0.6331], ["Si", 0.3403, 0.6729, 0.6332], ["Si", 0.3333, 0.168, 0.6343], ["Si", 0.5009, 0.5016, 0.6346], ["Si", 0.6684, 0.8382, 0.6334], ["Si", 0.5007, 0.0012, 0.6353], ["Si", 0.6671, 0.3348, 0.6357], ["Si", 0.8349, 0.6715, 0.6351], ["Si", 0.8336, 0.1683, 0.6341], ["C", 0.1669, 0.6658, 0.6202], ["C", 0.3345, 0.0015, 0.6203], ["C", 0.1685, 0.1703, 0.6199], ["C", 0.3366, 0.5042, 0.6195], ["C", 0.5027, 0.8388, 0.6188], ["C", 0.5005, 0.3342, 0.6204], ["C", 0.6671, 0.669, 0.6203], ["C", 0.8357, 0.0034, 0.6193], ["C", 0.6667, 0.1681, 0.6207], ["C", 0.8296, 0.5023, 0.6198], ["C", 0.0026, 0.8366, 0.6201], ["C", 0.9995, 0.3335, 0.6191], ["Si", 0.1666, 0.6665, 0.5762], ["Si", 0.3337, 0.0003, 0.5762], ["Si", 0.1669, 0.1671, 0.576], ["Si", 0.334, 0.5007, 0.5758], ["Si", 0.5005, 0.8347, 0.5757], ["Si", 0.5003, 0.3334, 0.5763], ["Si", 0.6666, 0.6666, 0.5763], ["Si", 0.8337, 0.0008, 0.5758], ["Si", 0.6665, 0.1667, 0.5764], ["Si", 0.832, 0.5004, 0.5762], ["Si", 0.0004, 0.8337, 0.5762], ["Si", 0.9997, 0.333, 0.5757], ["C", 0.1667, 0.5, 0.5615], ["C", 0.3333, 0.8333, 0.5615], ["C", 0.1667, 1.0, 0.5615], ["C", 0.3333, 0.3333, 0.5615], ["C", 0.5, 0.6667, 0.5615], ["C", 0.5, 0.1667, 0.5615], ["C", 0.6667, 0.5, 0.5615], ["C", 0.8333, 0.8333, 0.5615], ["C", 0.6667, 1.0, 0.5615], ["C", 0.8333, 0.3333, 0.5615], ["C", 0.0, 0.6667, 0.5615], ["C", 0.0, 0.1667, 0.5615], ["Si", 0.1667, 0.5, 0.5177], ["Si", 0.3333, 0.8333, 0.5177], ["Si", 0.1667, 1.0, 0.5177], ["Si", 0.3333, 0.3333, 0.5177], ["Si", 0.5, 0.6667, 0.5177], ["Si", 0.5, 0.1667, 0.5177], ["Si", 0.6667, 0.5, 0.5177], ["Si", 0.8333, 0.8333, 0.5177], ["Si", 0.6667, 1.0, 0.5177], ["Si", 0.8333, 0.3333, 0.5177], ["Si", 0.0, 0.6667, 0.5177], ["Si", 0.0, 0.1667, 0.5177], ["C", 0.1667, 0.6667, 0.5031], ["C", 0.3333, 0.0, 0.5031], ["C", 0.1667, 0.1667, 0.5031], ["C", 0.3333, 0.5, 0.5031], ["C", 0.5, 0.8333, 0.5031], ["C", 0.5, 0.3333, 0.5031], ["C", 0.6667, 0.6667, 0.5031], ["C", 0.8333, 0.0, 0.5031], ["C", 0.6667, 0.1667, 0.5031], ["C", 0.8333, 0.5, 0.5031], ["C", 0.0, 0.8333, 0.5031], ["C", 0.0, 0.3333, 0.5031], ["Si", 0.1667, 0.6667, 0.4594], ["Si", 0.3333, 0.0, 0.4594], ["Si", 0.1667, 0.1667, 0.4594], ["Si", 0.3333, 0.5, 0.4594], ["Si", 0.5, 0.8333, 0.4594], ["Si", 0.5, 0.3333, 0.4594], ["Si", 0.6667, 0.6667, 0.4594], ["Si", 0.8333, 0.0, 0.4594], ["Si", 0.6667, 0.1667, 0.4594], ["Si", 0.8333, 0.5, 0.4594], ["Si", 0.0, 0.8333, 0.4594], ["Si", 0.0, 0.3333, 0.4594], ["C", 1.0, 0.5, 0.445], ["C", 0.1667, 0.8333, 0.445], ["C", 0.0, 0.0, 0.445], ["C", 0.1667, 0.3333, 0.445], ["C", 0.3333, 0.6667, 0.445], ["C", 0.3333, 0.1667, 0.445], ["C", 0.5, 0.5, 0.445], ["C", 0.6667, 0.8333, 0.445], ["C", 0.5, 1.0, 0.445], ["C", 0.6667, 0.3333, 0.445], ["C", 0.8333, 0.6667, 0.445], ["C", 0.8333, 0.1667, 0.445], ["Si", 1.0, 0.5, 0.4012], ["Si", 0.1667, 0.8333, 0.4012], ["Si", 0.0, 0.0, 0.4012], ["Si", 0.1667, 0.3333, 0.4012], ["Si", 0.3333, 0.6667, 0.4012], ["Si", 0.3333, 0.1667, 0.4012], ["Si", 0.5, 0.5, 0.4012], ["Si", 0.6667, 0.8333, 0.4012], ["Si", 0.5, 1.0, 0.4012], ["Si", 0.6667, 0.3333, 0.4012], ["Si", 0.8333, 0.6667, 0.4012], ["Si", 0.8333, 0.1667, 0.4012], ["C", 0.1667, 0.6667, 0.3866], ["C", 0.3333, 0.0, 0.3866], ["C", 0.1667, 0.1667, 0.3866], ["C", 0.3333, 0.5, 0.3866], ["C", 0.5, 0.8333, 0.3866], ["C", 0.5, 0.3333, 0.3866], ["C", 0.6667, 0.6667, 0.3866], ["C", 0.8333, 0.0, 0.3866], ["C", 0.6667, 0.1667, 0.3866], ["C", 0.8333, 0.5, 0.3866], ["C", 0.0, 0.8333, 0.3866], ["C", 0.0, 0.3333, 0.3866], ["H", 0.1667, 0.6667, 0.3618], ["H", 0.3333, 0.0, 0.3618], ["H", 0.1667, 0.1667, 0.3618], ["H", 0.3333, 0.5, 0.3618], ["H", 0.5, 0.8333, 0.3618], ["H", 0.5, 0.3333, 0.3618], ["H", 0.6667, 0.6667, 0.3618], ["H", 0.8333, 0.0, 0.3618], ["H", 0.6667, 0.1667, 0.3618], ["H", 0.8333, 0.5, 0.3618], ["H", 0.0, 0.8333, 0.3618], ["H", 0.0, 0.3333, 0.3618], ["Si", 0.0006, 0.5018, 0.0005], ["Si", 0.1686, 0.8353, 0.0012], ["Si", 0.0025, 0.0027, 0.9991], ["Si", 0.1685, 0.3343, 0.9983], ["Si", 0.331, 0.6693, 0.999], ["Si", 0.3338, 0.1695, 0.0011], ["Si", 0.4976, 0.5014, 0.0016], ["Si", 0.665, 0.8307, 0.9987], ["Si", 0.5022, 0.0019, 0.9989], ["Si", 0.6691, 0.3395, 0.0016], ["Si", 0.8344, 0.6681, 0.0002], ["Si", 0.832, 0.1683, 0.9978], ["C", 0.1676, 0.6686, 0.015], ["C", 0.3363, 0.0028, 0.0142], ["C", 0.1669, 0.1689, 0.0146], ["C", 0.3307, 0.5025, 0.0139], ["C", 0.4999, 0.8341, 0.0134], ["C", 0.4991, 0.3354, 0.0153], ["C", 0.6665, 0.6674, 0.0147], ["C", 0.8325, 0.9998, 0.0125], ["C", 0.6666, 0.1682, 0.014], ["C", 0.8362, 0.5038, 0.0154], ["C", 0.0011, 0.8358, 0.0143], ["C", 0.0006, 0.3329, 0.0133], ["Si", 0.167, 0.6669, 0.0585], ["Si", 0.3343, 0.0006, 0.0583], ["Si", 0.1663, 0.1672, 0.0582], ["Si", 0.3323, 0.5004, 0.058], ["Si", 0.5, 0.8334, 0.0578], ["Si", 0.4997, 0.3336, 0.0588], ["Si", 0.6667, 0.6671, 0.0583], ["Si", 0.833, 0.9999, 0.0574], ["Si", 0.6667, 0.1665, 0.0579], ["Si", 0.8341, 0.5009, 0.0586], ["Si", 0.0001, 0.8338, 0.0582], ["Si", 1.0, 0.3328, 0.0576], ["C", 0.1667, 0.5, 0.0727], ["C", 0.3333, 0.8333, 0.0727], ["C", 0.1667, 1.0, 0.0727], ["C", 0.3333, 0.3333, 0.0727], ["C", 0.5, 0.6667, 0.0727], ["C", 0.5, 0.1667, 0.0727], ["C", 0.6667, 0.5, 0.0727], ["C", 0.8333, 0.8333, 0.0727], ["C", 0.6667, 1.0, 0.0727], ["C", 0.8333, 0.3333, 0.0727], ["C", 0.0, 0.6667, 0.0727], ["C", 0.0, 0.1667, 0.0727], ["Si", 0.1667, 0.5, 0.1165], ["Si", 0.3333, 0.8333, 0.1165], ["Si", 0.1667, 1.0, 0.1165], ["Si", 0.3333, 0.3333, 0.1165], ["Si", 0.5, 0.6667, 0.1165], ["Si", 0.5, 0.1667, 0.1165], ["Si", 0.6667, 0.5, 0.1165], ["Si", 0.8333, 0.8333, 0.1165], ["Si", 0.6667, 1.0, 0.1165], ["Si", 0.8333, 0.3333, 0.1165], ["Si", 0.0, 0.6667, 0.1165], ["Si", 0.0, 0.1667, 0.1165], ["C", 0.1667, 0.6667, 0.1311], ["C", 0.3333, 0.0, 0.1311], ["C", 0.1667, 0.1667, 0.1311], ["C", 0.3333, 0.5, 0.1311], ["C", 0.5, 0.8333, 0.1311], ["C", 0.5, 0.3333, 0.1311], ["C", 0.6667, 0.6667, 0.1311], ["C", 0.8333, 0.0, 0.1311], ["C", 0.6667, 0.1667, 0.1311], ["C", 0.8333, 0.5, 0.1311], ["C", 0.0, 0.8333, 0.1311], ["C", 0.0, 0.3333, 0.1311], ["Si", 0.1667, 0.6667, 0.1748], ["Si", 0.3333, 0.0, 0.1748], ["Si", 0.1667, 0.1667, 0.1748], ["Si", 0.3333, 0.5, 0.1748], ["Si", 0.5, 0.8333, 0.1748], ["Si", 0.5, 0.3333, 0.1748], ["Si", 0.6667, 0.6667, 0.1748], ["Si", 0.8333, 0.0, 0.1748], ["Si", 0.6667, 0.1667, 0.1748], ["Si", 0.8333, 0.5, 0.1748], ["Si", 0.0, 0.8333, 0.1748], ["Si", 0.0, 0.3333, 0.1748], ["C", 1.0, 0.5, 0.1893], ["C", 0.1667, 0.8333, 0.1893], ["C", 0.0, 0.0, 0.1893], ["C", 0.1667, 0.3333, 0.1893], ["C", 0.3333, 0.6667, 0.1893], ["C", 0.3333, 0.1667, 0.1893], ["C", 0.5, 0.5, 0.1893], ["C", 0.6667, 0.8333, 0.1893], ["C", 0.5, 1.0, 0.1893], ["C", 0.6667, 0.3333, 0.1893], ["C", 0.8333, 0.6667, 0.1893], ["C", 0.8333, 0.1667, 0.1893], ["Si", 1.0, 0.5, 0.2331], ["Si", 0.1667, 0.8333, 0.2331], ["Si", 0.0, 0.0, 0.2331], ["Si", 0.1667, 0.3333, 0.2331], ["Si", 0.3333, 0.6667, 0.2331], ["Si", 0.3333, 0.1667, 0.2331], ["Si", 0.5, 0.5, 0.2331], ["Si", 0.6667, 0.8333, 0.2331], ["Si", 0.5, 1.0, 0.2331], ["Si", 0.6667, 0.3333, 0.2331], ["Si", 0.8333, 0.6667, 0.2331], ["Si", 0.8333, 0.1667, 0.2331], ["C", 0.1667, 0.6667, 0.2477], ["C", 0.3333, 0.0, 0.2477], ["C", 0.1667, 0.1667, 0.2477], ["C", 0.3333, 0.5, 0.2477], ["C", 0.5, 0.8333, 0.2477], ["C", 0.5, 0.3333, 0.2477], ["C", 0.6667, 0.6667, 0.2477], ["C", 0.8333, 0.0, 0.2477], ["C", 0.6667, 0.1667, 0.2477], ["C", 0.8333, 0.5, 0.2477], ["C", 0.0, 0.8333, 0.2477], ["C", 0.0, 0.3333, 0.2477], ["H", 0.1667, 0.6667, 0.2725], ["H", 0.3333, 0.0, 0.2725], ["H", 0.1667, 0.1667, 0.2725], ["H", 0.3333, 0.5, 0.2725], ["H", 0.5, 0.8333, 0.2725], ["H", 0.5, 0.3333, 0.2725], ["H", 0.6667, 0.6667, 0.2725], ["H", 0.8333, 0.0, 0.2725], ["H", 0.6667, 0.1667, 0.2725], ["H", 0.8333, 0.5, 0.2725], ["H", 0.0, 0.8333, 0.2725], ["H", 0.0, 0.3333, 0.2725], ["O", 0.441, 0.7367, 0.8452], ["O", 0.8849, 0.6178, 0.8551], ["Zr", 0.5301, 0.2517, 0.7713], ["O", 0.8281, 0.171, 0.9602], ["Zr", 0.9493, 0.0911, 0.8232], ["O", 0.2156, 0.2589, 0.726], ["O", 0.3233, 0.6804, 0.96], ["O", 0.7727, 0.7444, 0.8958], ["O", 0.1424, 0.5942, 0.8484], ["O", 0.681, 0.778, 0.7233], ["O", 0.6523, 0.0305, 0.729], ["O", 0.5504, 0.5689, 0.8518], ["Zr", 0.5221, 0.8171, 0.705], ["O", 0.0957, 0.6055, 0.7554], ["O", 0.3415, 0.1492, 0.907], ["Zr", 0.6489, 0.6504, 0.7598], ["O", 0.382, 0.6237, 0.7304], ["Zr", 0.9318, 0.4463, 0.8613], ["O", 0.8444, 0.6932, 0.6726], ["La", 0.3195, 0.1482, 0.8506], ["O", 0.5351, 0.4417, 0.7452], ["O", 0.932, 0.2605, 0.8464], ["O", 0.1749, 0.8392, 0.963], ["O", 0.1718, 0.3464, 0.6712], ["O", 0.8563, 0.7096, 0.7451], ["O", 0.7903, 0.25, 0.8952], ["O", 0.9406, 0.0324, 0.73], ["O", 0.665, 0.325, 0.6739], ["O", 0.9726, 0.4824, 0.6699], ["La", 0.2772, 0.4726, 0.8471], ["O", 0.0561, 0.0253, 0.8971], ["O", 0.5648, 0.4317, 0.9129], ["O", 0.6359, 0.9571, 0.8914], ["O", 0.6467, 0.8084, 0.9602], ["O", 0.6715, 0.3555, 0.9647], ["La", 0.1493, 0.593, 0.7024], ["O", 0.9991, 0.9713, 0.7917], ["O", 0.276, 0.7998, 0.801], ["O", 0.3145, 0.1214, 0.7752], ["Zr", 0.3188, 0.9843, 0.7038], ["Zr", 0.1609, 0.9912, 0.9329], ["O", 0.2434, 0.354, 0.8955], ["Zr", 0.3, 0.8088, 0.8488], ["Zr", 0.3141, 0.6746, 0.7715], ["O", 0.1819, 0.3317, 0.9598], ["Zr", 0.8848, 0.8346, 0.7069], ["O", 0.8565, 0.8985, 0.8476], ["O", 0.4585, 0.0306, 0.8562], ["O", 0.7458, 0.3252, 0.7508], ["O", 0.5147, 0.676, 0.9074], ["Zr", 0.6362, 0.787, 0.8654], ["O", 0.4872, 0.5004, 0.9634], ["La", 0.0085, 0.732, 0.792], ["O", 0.0103, 0.5131, 0.963], ["O", 0.3518, 0.845, 0.7278], ["O", 0.162, 0.2167, 0.8308], ["O", 0.9973, 0.0126, 0.6722], ["O", 0.1794, 0.8329, 0.6724], ["O", 0.1257, 0.9344, 0.7268], ["O", 0.5691, 0.1032, 0.791], ["O", 0.6981, 0.328, 0.8508], ["O", 0.4953, 0.9958, 0.6743], ["Zr", 0.1383, 0.6582, 0.9312], ["O", 0.3207, 0.7897, 0.9026], ["O", 0.6695, 0.8499, 0.6707], ["Zr", 0.9706, 0.8297, 0.8745], ["O", 0.1517, 0.8947, 0.8456], ["O", 0.9606, 0.3273, 0.724], ["O", 0.0665, 0.786, 0.9106], ["O", 0.5053, 0.9958, 0.9601], ["O", 0.8364, 0.1725, 0.673], ["Zr", 0.6766, 0.1239, 0.8567], ["O", 0.8924, 0.1679, 0.7832], ["Zr", 0.9714, 0.3933, 0.7734], ["Zr", 0.6721, 0.0103, 0.7771], ["O", 0.3301, 0.1698, 0.9626], ["O", 0.3318, 0.165, 0.6731], ["O", 0.4815, 0.1881, 0.7223], ["O", 0.7074, 0.9949, 0.8266], ["Zr", 0.6761, 0.5008, 0.8348], ["O", 0.0205, 0.0109, 0.961], ["O", 0.0449, 0.4866, 0.9022], ["O", 0.1938, 0.4756, 0.7901], ["O", 0.8255, 0.67, 0.9625], ["Zr", 0.0153, 0.1969, 0.6997], ["O", 0.3608, 0.6894, 0.671], ["O", 0.7447, 0.6425, 0.7996], ["O", 0.906, 0.4772, 0.8054], ["La", 0.5953, 0.2141, 0.9263], ["Zr", 0.4953, 0.8306, 0.929], ["Zr", 0.7215, 0.233, 0.7087], ["O", 0.5555, 0.785, 0.7772], ["Zr", 0.1291, 0.0804, 0.7568], ["O", 0.4922, 0.4878, 0.6727], ["Zr", 0.358, 0.3415, 0.9295], ["Zr", 0.6653, 0.6334, 0.9333], ["O", 0.5097, 0.3401, 0.8109], ["Zr", 0.4143, 0.3409, 0.7056], ["La", 0.9866, 0.2362, 0.9202]]}, "structure_after_r2scan": {"lattice_angstrom": [[9.228, 5.328, 0.0], [-9.228, 5.328, 0.0], [0.0, 0.0, 43.207]], "sites_fractional": [["Si", 0.9924, 0.4958, 0.6332], ["Si", 0.1673, 0.8306, 0.6343], ["Si", 1.0, 0.0005, 0.6339], ["Si", 0.1675, 0.3378, 0.6332], ["Si", 0.3397, 0.6704, 0.6333], ["Si", 0.3323, 0.1647, 0.6345], ["Si", 0.4995, 0.4983, 0.6347], ["Si", 0.667, 0.8351, 0.6334], ["Si", 0.5004, 0.9989, 0.6354], ["Si", 0.6659, 0.3326, 0.6359], ["Si", 0.8339, 0.6691, 0.6351], ["Si", 0.8329, 0.1662, 0.6342], ["C", 0.1664, 0.6638, 0.6203], ["C", 0.3338, 0.9991, 0.6204], ["C", 0.1674, 0.1683, 0.6202], ["C", 0.3356, 0.5017, 0.6195], ["C", 0.5018, 0.8365, 0.6189], ["C", 0.4995, 0.3315, 0.6205], ["C", 0.6658, 0.6662, 0.6204], ["C", 0.8344, 0.001, 0.6194], ["C", 0.6663, 0.1664, 0.6208], ["C", 0.8288, 0.5004, 0.6199], ["C", 0.0019, 0.8343, 0.6202], ["C", 0.9983, 0.332, 0.6191], ["Si", 0.1666, 0.666, 0.5762], ["Si", 0.3336, 0.9998, 0.5763], ["Si", 0.1668, 0.1668, 0.5762], ["Si", 0.3339, 0.5003, 0.5759], ["Si", 0.5003, 0.8342, 0.5757], ["Si", 0.5002, 0.333, 0.5764], ["Si", 0.6663, 0.6661, 0.5764], ["Si", 0.8335, 0.0004, 0.5759], ["Si", 0.6664, 0.1664, 0.5765], ["Si", 0.8317, 0.4999, 0.5762], ["Si", 0.0004, 0.8334, 0.5762], ["Si", 0.9994, 0.3327, 0.5758], ["C", 0.1667, 0.5, 0.5615], ["C", 0.3333, 0.8333, 0.5615], ["C", 0.1667, 1.0, 0.5615], ["C", 0.3333, 0.3333, 0.5615], ["C", 0.5, 0.6667, 0.5615], ["C", 0.5, 0.1667, 0.5615], ["C", 0.6667, 0.5, 0.5615], ["C", 0.8333, 0.8333, 0.5615], ["C", 0.6667, 1.0, 0.5615], ["C", 0.8333, 0.3333, 0.5615], ["C", 0.0, 0.6667, 0.5615], ["C", 0.0, 0.1667, 0.5615], ["Si", 0.1667, 0.5, 0.5177], ["Si", 0.3333, 0.8333, 0.5177], ["Si", 0.1667, 1.0, 0.5177], ["Si", 0.3333, 0.3333, 0.5177], ["Si", 0.5, 0.6667, 0.5177], ["Si", 0.5, 0.1667, 0.5177], ["Si", 0.6667, 0.5, 0.5177], ["Si", 0.8333, 0.8333, 0.5177], ["Si", 0.6667, 1.0, 0.5177], ["Si", 0.8333, 0.3333, 0.5177], ["Si", 0.0, 0.6667, 0.5177], ["Si", 0.0, 0.1667, 0.5177], ["C", 0.1667, 0.6667, 0.5031], ["C", 0.3333, 0.0, 0.5031], ["C", 0.1667, 0.1667, 0.5031], ["C", 0.3333, 0.5, 0.5031], ["C", 0.5, 0.8333, 0.5031], ["C", 0.5, 0.3333, 0.5031], ["C", 0.6667, 0.6667, 0.5031], ["C", 0.8333, 0.0, 0.5031], ["C", 0.6667, 0.1667, 0.5031], ["C", 0.8333, 0.5, 0.5031], ["C", 0.0, 0.8333, 0.5031], ["C", 0.0, 0.3333, 0.5031], ["Si", 0.1667, 0.6667, 0.4594], ["Si", 0.3333, 0.0, 0.4594], ["Si", 0.1667, 0.1667, 0.4594], ["Si", 0.3333, 0.5, 0.4594], ["Si", 0.5, 0.8333, 0.4594], ["Si", 0.5, 0.3333, 0.4594], ["Si", 0.6667, 0.6667, 0.4594], ["Si", 0.8333, 0.0, 0.4594], ["Si", 0.6667, 0.1667, 0.4594], ["Si", 0.8333, 0.5, 0.4594], ["Si", 0.0, 0.8333, 0.4594], ["Si", 0.0, 0.3333, 0.4594], ["C", 1.0, 0.5, 0.445], ["C", 0.1667, 0.8333, 0.445], ["C", 0.0, 0.0, 0.445], ["C", 0.1667, 0.3333, 0.445], ["C", 0.3333, 0.6667, 0.445], ["C", 0.3333, 0.1667, 0.445], ["C", 0.5, 0.5, 0.445], ["C", 0.6667, 0.8333, 0.445], ["C", 0.5, 1.0, 0.445], ["C", 0.6667, 0.3333, 0.445], ["C", 0.8333, 0.6667, 0.445], ["C", 0.8333, 0.1667, 0.445], ["Si", 1.0, 0.5, 0.4012], ["Si", 0.1667, 0.8333, 0.4012], ["Si", 0.0, 0.0, 0.4012], ["Si", 0.1667, 0.3333, 0.4012], ["Si", 0.3333, 0.6667, 0.4012], ["Si", 0.3333, 0.1667, 0.4012], ["Si", 0.5, 0.5, 0.4012], ["Si", 0.6667, 0.8333, 0.4012], ["Si", 0.5, 1.0, 0.4012], ["Si", 0.6667, 0.3333, 0.4012], ["Si", 0.8333, 0.6667, 0.4012], ["Si", 0.8333, 0.1667, 0.4012], ["C", 0.1667, 0.6667, 0.3866], ["C", 0.3333, 0.0, 0.3866], ["C", 0.1667, 0.1667, 0.3866], ["C", 0.3333, 0.5, 0.3866], ["C", 0.5, 0.8333, 0.3866], ["C", 0.5, 0.3333, 0.3866], ["C", 0.6667, 0.6667, 0.3866], ["C", 0.8333, 0.0, 0.3866], ["C", 0.6667, 0.1667, 0.3866], ["C", 0.8333, 0.5, 0.3866], ["C", 0.0, 0.8333, 0.3866], ["C", 0.0, 0.3333, 0.3866], ["H", 0.1667, 0.6667, 0.3618], ["H", 0.3333, 0.0, 0.3618], ["H", 0.1667, 0.1667, 0.3618], ["H", 0.3333, 0.5, 0.3618], ["H", 0.5, 0.8333, 0.3618], ["H", 0.5, 0.3333, 0.3618], ["H", 0.6667, 0.6667, 0.3618], ["H", 0.8333, 0.0, 0.3618], ["H", 0.6667, 0.1667, 0.3618], ["H", 0.8333, 0.5, 0.3618], ["H", 0.0, 0.8333, 0.3618], ["H", 0.0, 0.3333, 0.3618], ["Si", 0.9996, 0.4998, 0.001], ["Si", 0.1678, 0.8324, 0.0014], ["Si", 0.0022, 0.0003, 0.9992], ["Si", 0.1678, 0.332, 0.9983], ["Si", 0.3303, 0.6668, 0.9993], ["Si", 0.3327, 0.1667, 0.0014], ["Si", 0.4968, 0.4987, 0.0017], ["Si", 0.6643, 0.8284, 0.9988], ["Si", 0.5016, 0.9993, 0.9987], ["Si", 0.6682, 0.3368, 0.0017], ["Si", 0.8337, 0.6657, 0.0005], ["Si", 0.8321, 0.1669, 0.998], ["C", 0.167, 0.6665, 0.0153], ["C", 0.3356, 0.0004, 0.0142], ["C", 0.1661, 0.1667, 0.0147], ["C", 0.3305, 0.5005, 0.014], ["C", 0.4996, 0.8322, 0.0135], ["C", 0.4985, 0.3331, 0.0154], ["C", 0.6658, 0.6652, 0.0147], ["C", 0.8323, 0.9981, 0.0124], ["C", 0.6662, 0.1662, 0.0139], ["C", 0.835, 0.5014, 0.0156], ["C", 0.0006, 0.8337, 0.0144], ["C", 0.0005, 0.3316, 0.0134], ["Si", 0.1669, 0.6665, 0.0585], ["Si", 0.3342, 0.0002, 0.0582], ["Si", 0.1661, 0.1668, 0.0582], ["Si", 0.3321, 0.5, 0.058], ["Si", 0.4999, 0.8331, 0.0577], ["Si", 0.4995, 0.3331, 0.0587], ["Si", 0.6665, 0.6665, 0.0583], ["Si", 0.8331, 0.9995, 0.0573], ["Si", 0.6665, 0.1661, 0.0578], ["Si", 0.8338, 0.5004, 0.0586], ["Si", 0.9999, 0.8334, 0.0582], ["Si", 0.0001, 0.3325, 0.0576], ["C", 0.1667, 0.5, 0.0727], ["C", 0.3333, 0.8333, 0.0727], ["C", 0.1667, 1.0, 0.0727], ["C", 0.3333, 0.3333, 0.0727], ["C", 0.5, 0.6667, 0.0727], ["C", 0.5, 0.1667, 0.0727], ["C", 0.6667, 0.5, 0.0727], ["C", 0.8333, 0.8333, 0.0727], ["C", 0.6667, 1.0, 0.0727], ["C", 0.8333, 0.3333, 0.0727], ["C", 0.0, 0.6667, 0.0727], ["C", 0.0, 0.1667, 0.0727], ["Si", 0.1667, 0.5, 0.1165], ["Si", 0.3333, 0.8333, 0.1165], ["Si", 0.1667, 1.0, 0.1165], ["Si", 0.3333, 0.3333, 0.1165], ["Si", 0.5, 0.6667, 0.1165], ["Si", 0.5, 0.1667, 0.1165], ["Si", 0.6667, 0.5, 0.1165], ["Si", 0.8333, 0.8333, 0.1165], ["Si", 0.6667, 1.0, 0.1165], ["Si", 0.8333, 0.3333, 0.1165], ["Si", 0.0, 0.6667, 0.1165], ["Si", 0.0, 0.1667, 0.1165], ["C", 0.1667, 0.6667, 0.1311], ["C", 0.3333, 0.0, 0.1311], ["C", 0.1667, 0.1667, 0.1311], ["C", 0.3333, 0.5, 0.1311], ["C", 0.5, 0.8333, 0.1311], ["C", 0.5, 0.3333, 0.1311], ["C", 0.6667, 0.6667, 0.1311], ["C", 0.8333, 0.0, 0.1311], ["C", 0.6667, 0.1667, 0.1311], ["C", 0.8333, 0.5, 0.1311], ["C", 0.0, 0.8333, 0.1311], ["C", 0.0, 0.3333, 0.1311], ["Si", 0.1667, 0.6667, 0.1748], ["Si", 0.3333, 0.0, 0.1748], ["Si", 0.1667, 0.1667, 0.1748], ["Si", 0.3333, 0.5, 0.1748], ["Si", 0.5, 0.8333, 0.1748], ["Si", 0.5, 0.3333, 0.1748], ["Si", 0.6667, 0.6667, 0.1748], ["Si", 0.8333, 0.0, 0.1748], ["Si", 0.6667, 0.1667, 0.1748], ["Si", 0.8333, 0.5, 0.1748], ["Si", 0.0, 0.8333, 0.1748], ["Si", 0.0, 0.3333, 0.1748], ["C", 1.0, 0.5, 0.1893], ["C", 0.1667, 0.8333, 0.1893], ["C", 0.0, 0.0, 0.1893], ["C", 0.1667, 0.3333, 0.1893], ["C", 0.3333, 0.6667, 0.1893], ["C", 0.3333, 0.1667, 0.1893], ["C", 0.5, 0.5, 0.1893], ["C", 0.6667, 0.8333, 0.1893], ["C", 0.5, 1.0, 0.1893], ["C", 0.6667, 0.3333, 0.1893], ["C", 0.8333, 0.6667, 0.1893], ["C", 0.8333, 0.1667, 0.1893], ["Si", 1.0, 0.5, 0.2331], ["Si", 0.1667, 0.8333, 0.2331], ["Si", 0.0, 0.0, 0.2331], ["Si", 0.1667, 0.3333, 0.2331], ["Si", 0.3333, 0.6667, 0.2331], ["Si", 0.3333, 0.1667, 0.2331], ["Si", 0.5, 0.5, 0.2331], ["Si", 0.6667, 0.8333, 0.2331], ["Si", 0.5, 1.0, 0.2331], ["Si", 0.6667, 0.3333, 0.2331], ["Si", 0.8333, 0.6667, 0.2331], ["Si", 0.8333, 0.1667, 0.2331], ["C", 0.1667, 0.6667, 0.2477], ["C", 0.3333, 0.0, 0.2477], ["C", 0.1667, 0.1667, 0.2477], ["C", 0.3333, 0.5, 0.2477], ["C", 0.5, 0.8333, 0.2477], ["C", 0.5, 0.3333, 0.2477], ["C", 0.6667, 0.6667, 0.2477], ["C", 0.8333, 0.0, 0.2477], ["C", 0.6667, 0.1667, 0.2477], ["C", 0.8333, 0.5, 0.2477], ["C", 0.0, 0.8333, 0.2477], ["C", 0.0, 0.3333, 0.2477], ["H", 0.1667, 0.6667, 0.2725], ["H", 0.3333, 0.0, 0.2725], ["H", 0.1667, 0.1667, 0.2725], ["H", 0.3333, 0.5, 0.2725], ["H", 0.5, 0.8333, 0.2725], ["H", 0.5, 0.3333, 0.2725], ["H", 0.6667, 0.6667, 0.2725], ["H", 0.8333, 0.0, 0.2725], ["H", 0.6667, 0.1667, 0.2725], ["H", 0.8333, 0.5, 0.2725], ["H", 0.0, 0.8333, 0.2725], ["H", 0.0, 0.3333, 0.2725], ["O", 0.4402, 0.7226, 0.8452], ["O", 0.8822, 0.6012, 0.8564], ["Zr", 0.5315, 0.2396, 0.7717], ["O", 0.8296, 0.169, 0.9603], ["Zr", 0.9499, 0.0762, 0.8232], ["O", 0.2212, 0.2482, 0.7246], ["O", 0.3223, 0.6761, 0.9604], ["O", 0.7734, 0.7378, 0.8965], ["O", 0.1427, 0.5767, 0.8492], ["O", 0.6861, 0.7714, 0.7236], ["O", 0.6494, 0.0177, 0.7291], ["O", 0.5525, 0.5561, 0.8523], ["Zr", 0.5241, 0.8068, 0.7052], ["O", 0.0943, 0.592, 0.7552], ["O", 0.3453, 0.1393, 0.9078], ["Zr", 0.6486, 0.6383, 0.7594], ["O", 0.3887, 0.6135, 0.7307], ["Zr", 0.93, 0.4297, 0.8617], ["O", 0.8428, 0.6877, 0.6727], ["La", 0.3148, 0.1322, 0.8527], ["O", 0.5377, 0.4288, 0.7455], ["O", 0.9309, 0.2451, 0.8461], ["O", 0.1745, 0.8333, 0.9633], ["O", 0.1657, 0.346, 0.6713], ["O", 0.8559, 0.6956, 0.7448], ["O", 0.7896, 0.2335, 0.8946], ["O", 0.944, 0.0248, 0.7303], ["O", 0.6598, 0.3209, 0.6742], ["O", 0.9713, 0.4825, 0.6702], ["La", 0.2791, 0.4582, 0.8465], ["O", 0.0606, 0.0142, 0.8965], ["O", 0.565, 0.4241, 0.9134], ["O", 0.6343, 0.9447, 0.8913], ["O", 0.6461, 0.804, 0.9604], ["O", 0.6708, 0.3514, 0.9647], ["La", 0.1503, 0.5751, 0.7021], ["O", 0.0024, 0.9598, 0.7914], ["O", 0.2741, 0.7836, 0.8014], ["O", 0.3181, 0.1058, 0.7732], ["Zr", 0.3183, 0.9722, 0.704], ["Zr", 0.1604, 0.9822, 0.9334], ["O", 0.2435, 0.3391, 0.8952], ["Zr", 0.2975, 0.7927, 0.8492], ["Zr", 0.3131, 0.6623, 0.7711], ["O", 0.1806, 0.3274, 0.9599], ["Zr", 0.8904, 0.8266, 0.7075], ["O", 0.8572, 0.8835, 0.8473], ["O", 0.4555, 0.0154, 0.8565], ["O", 0.7457, 0.3097, 0.7505], ["O", 0.5138, 0.6667, 0.9079], ["Zr", 0.636, 0.7753, 0.8653], ["O", 0.4867, 0.4957, 0.9635], ["La", 0.0076, 0.7202, 0.7907], ["O", 0.0082, 0.5109, 0.9636], ["O", 0.348, 0.83, 0.7276], ["O", 0.1622, 0.2027, 0.8306], ["O", 0.9961, 0.0069, 0.6722], ["O", 0.1787, 0.8279, 0.6725], ["O", 0.1241, 0.9231, 0.7271], ["O", 0.5762, 0.0956, 0.7927], ["O", 0.696, 0.3136, 0.8515], ["O", 0.4971, 0.9935, 0.6744], ["Zr", 0.136, 0.6475, 0.9314], ["O", 0.3187, 0.7778, 0.9026], ["O", 0.6669, 0.8442, 0.6707], ["Zr", 0.9692, 0.814, 0.8746], ["O", 0.1508, 0.8783, 0.8461], ["O", 0.9648, 0.3173, 0.7244], ["O", 0.0645, 0.7753, 0.9114], ["O", 0.5061, 0.9921, 0.9599], ["O", 0.8358, 0.1679, 0.6731], ["Zr", 0.6732, 0.1083, 0.856], ["O", 0.8932, 0.1547, 0.7835], ["Zr", 0.9695, 0.3805, 0.7731], ["Zr", 0.6736, 0.9985, 0.7773], ["O", 0.328, 0.1652, 0.9629], ["O", 0.3314, 0.1571, 0.6731], ["O", 0.4866, 0.1759, 0.7219], ["O", 0.7063, 0.9773, 0.8268], ["Zr", 0.6761, 0.4864, 0.8347], ["O", 0.0205, 0.0062, 0.9609], ["O", 0.0397, 0.472, 0.9033], ["O", 0.195, 0.4636, 0.7896], ["O", 0.8259, 0.6671, 0.9628], ["Zr", 0.0165, 0.1877, 0.6996], ["O", 0.3606, 0.6845, 0.6712], ["O", 0.7426, 0.627, 0.7993], ["O", 0.9036, 0.4635, 0.8054], ["La", 0.6009, 0.2091, 0.9264], ["Zr", 0.4942, 0.8218, 0.9291], ["Zr", 0.714, 0.2191, 0.7079], ["O", 0.5557, 0.7732, 0.7774], ["Zr", 0.1328, 0.0739, 0.7567], ["O", 0.4901, 0.4822, 0.6728], ["Zr", 0.3597, 0.3344, 0.93], ["Zr", 0.6656, 0.6273, 0.9338], ["O", 0.5071, 0.3241, 0.8114], ["Zr", 0.4231, 0.3323, 0.7049], ["La", 0.985, 0.2211, 0.9204]]}, "definitions": "The barrier for holes is the channel's valence edge less the insulator's, and that for electrons is the insulator's conduction edge less the channel's. By our own rule, the glass's valence edge passes over one filled level for every 20 anions, which in oxides usually puts it 0.2 to 0.7 eV under the highest, and with nitrogen can put it further. Its conduction edge passes over up to as many empty levels that are spread over fewer than ten atoms.", "run_times": ["r²SCAN and HSE06 on the channel's crystal (8 atoms): 8 s on 16 vCPUs (Intel Xeon).", "melt, quench and vibrations of the glass with PET-MAD, 6 runs (87 atoms): 1,608 to 2,473 s each on 4 vCPUs (AMD EPYC).", "r²SCAN relaxation of the glass in the DFT code, 6 runs (87 atoms): 138 to 310 s each on 16 vCPUs (AMD EPYC, Intel Xeon).", "levels of the glass in the DFT code, once with HSE06 and twice with dielectric-dependent PBE0, 6 runs (87 atoms): 218 to 367 s each on 16 vCPUs (AMD EPYC, Intel Xeon).", "melt and quench of the insulator on the channel with PET-MAD, 10 runs (267 atoms): 582 to 2,076 s each on 16 vCPUs (AMD EPYC, Intel Xeon).", "r²SCAN relaxation of the stack in the DFT code, 10 runs (363 atoms): 183 to 547 s each on 16 vCPUs (Intel Xeon)."]}